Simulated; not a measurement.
{"formula": "Ca3AgSn2", "space_group": "Pnma", "property": "Mössbauer parameters", "of": {"nucleus": "119Sn"}, "method": {"name": "r²SCAN", "program": "dft", "known_error": "In our tests its isomer shifts missed 27 measured ones by 0.12 mm/s on average, and its splittings were typically a quarter off, and too large for tin(II)."}, "notes": ["The parameters are for atoms at rest. Velocities are for the γ ray of 23.87 keV. The splitting has the sign of eQVzz, for the excited level's tabulated quadrupole moment Q of −132 mb (Stone, IAEA, INDC(NDS)-0833, 2021). A site's number counts its element's sites in the structure's order.", "The isomer shift is against CaSnO₃ or SnO₂, from the density at the nucleus by a straight line that is fitted to the measured shifts of 27 sites. How well it ranks similar crystals hasn't been tested.", "Spin–orbit coupling is left out, which can move the gradients at and beside Sn. In our tests it moved some heavy elements' by next to nothing, and Bi's in Bi₂Se₃ by over half.", "Where the asymmetry is near 1, the signs and Vzz's axis say little."], "structure": {"cell": {"a": 12.622, "b": 4.833, "c": 11.202}, "sites": [["Ca", "4c", 0.0471, 0.25, 0.1264], ["Ca", "4c", 0.2224, 0.25, 0.8143], ["Ca", "4c", 0.3611, 0.25, 0.0812], ["Ag", "4c", 0.1108, 0.25, 0.4026], ["Sn", "4c", 0.3123, 0.25, 0.5138], ["Sn", "4c", 0.4881, 0.25, 0.8252]], "relaxed_in": "r²SCAN", "starting_structure": "a calculated one from the Alexandria database"}, "values": {"sites": {"Sn1": {"isomer_shift_mm_per_s": 1.89, "quadrupole_splitting_mm_per_s": -1.04, "Vzz_1e21_V_per_m2": 11.0, "asymmetry": 0.93, "Vzz_axis": "at 40° to its shortest bond (to Ag)"}, "Sn2": {"isomer_shift_mm_per_s": 1.95, "quadrupole_splitting_mm_per_s": -1.58, "Vzz_1e21_V_per_m2": 18.7, "asymmetry": 0.34, "Vzz_axis": "at 87° to its shortest bond (to Ag)"}}, "mean_isomer_shift_mm_per_s": 1.92}, "ground_state": {"method": "r²SCAN", "program": "dft", "energy_above_hull_meV_per_atom": 38, "magnetic_order": "none"}, "notes_on_the_results": {"notes": ["By Löwdin's projections, Sn1's valence shell holds 1.48 s and 3.60 p electrons, of which the p orbital along the axis of Vzz holds 1.12 electrons, and the two across it 1.24 each on average; Sn2's valence shell holds 1.50 s and 3.47 p electrons, of which the p orbital along the axis of Vzz holds 1.01 electrons, and the two across it 1.23 each on average. These counts move charge from anions to cations, so they compare only between sites with like neighbours, and to about 0.03 electron. In our tests such counts followed large changes of a gradient, but not always those of about 10%. In a few test crystals an s electron was worth about +3.6 mm/s of shift, and a p electron −0.4."]}, "run_times": {"this_property": ["r²SCAN single point with electric field gradients, 2 runs (24 atoms): 43 s (120 k-points) and 82 s (288 k-points) on 16 vCPUs (Intel Xeon).", "r²SCAN single point (24 atoms, 120 k-points): 69 s on 16 vCPUs (Intel Xeon).", "Together these used 52 vCPU-minutes."]}}